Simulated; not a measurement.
{"formula": "Cd3Tl2Sb3", "space_group": "C2/m", "property": "spin–orbit splittings at the band edges", "method": {"name": "r²SCAN with spin–orbit coupling", "program": "dft", "known_error": "In our tests on 11 semiconductors with no atom heavier than tellurium, r²SCAN's split-off energies were typically 5% under the measured ones (in Carrier and Wei, arXiv:cond-mat/0403409), while its gaps are usually too narrow, and its spin splittings have had only one test against measurement (Sakano et al., arXiv:1205.3005)."}, "notes": ["The bands, and so the gap, were made self-consistent with spin–orbit coupling, with no atom moved.", "The crystal has an inversion, which with time reversal keeps every level twofold, so no band's spins are split.", "Coordinates of k are in the reciprocal axes of the conventional cell.", "The remaining notes are on the crystal's structure and ground state.", "The ground state's band edges weren't searched for again with spin–orbit coupling, so its gap with that may be too wide. The ground state's two gaps alone don't show whether spin–orbit coupling has inverted the bands.", "With spin–orbit coupling a gap in r²SCAN+rVV10 is usually too narrow, unless the bands are inverted, so it needn't be nearer the real one than the gap without."], "caution": "Some of these results are doubtful; see the notes after them.", "values": {"r²SCAN_gap_without_the_coupling_eV": 0.28, "r²SCAN_gap_with_the_coupling_eV": 0.1, "valence_top_at": "zone-boundary point k = (1, 0, −0.5)", "conduction_bottom_at": "near k = (0, 0.42, 0.5)", "valence_spin_splitting_meV": 0, "valence_spin_splitting_coefficient_α_eV_Å": 0, "conduction_spin_splitting_meV": 0, "conduction_spin_splitting_coefficient_α_eV_Å": 0}, "structure": {"cell": {"a": 17.326, "b": 4.898, "c": 11.945, "beta": 112.95}, "sites": [["Cd", "4i", 0.0542, 0, 0.2746], ["Cd", "4i", 0.366, 0, 0.3383], ["Cd", "4i", 0.3948, 0, 0.9283], ["Tl", "4i", 0.1791, 0, 0.891], ["Tl", "4i", 0.3111, 0, 0.6077], ["Sb", "4i", 0.0876, 0, 0.5299], ["Sb", "4i", 0.19, 0, 0.1862], ["Sb", "4i", 0.4661, 0, 0.186]], "relaxed_in": "r²SCAN+rVV10", "starting_structure": "a calculated one from the Materials Project"}, "ground_state": {"method": "r²SCAN+rVV10", "program": "dft", "energy_above_hull_meV_per_atom": 0, "magnetic_order": "none"}, "notes_on_the_results": {"notes": ["In so narrow a gap the coupling may have inverted the bands, which this calculation doesn't check.", "Without the coupling, neither edge is a threefold level that lies clear of the other bands, so no split-off energy is given.", "The remaining notes are on the crystal's structure and ground state.", "In r²SCAN+rVV10, a gap as narrow as this crystal's is often half the real one, or less."]}, "run_times": {"this_property": ["r²SCAN single point (16 atoms, 24 k-points): 16 s on 4 vCPUs (AMD EPYC).", "r²SCAN single point (16 atoms, 108 k-points): 12 s on 16 vCPUs (AMD EPYC).", "r²SCAN single point with band energies, 3 runs (16 atoms, 60 k-points): from 20 s (bands at 71 k-points) to 29 s (bands at 106 k-points) on 16 vCPUs (AMD EPYC), summing to 72 s.", "r²SCAN+SOC single point with band energies (16 atoms, 36 k-points, with a search for the band edges over many further k-points): 25 s on 16 vCPUs (AMD EPYC).", "Together these used 30 vCPU-minutes."]}}